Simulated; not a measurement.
{"formula": "KInTi2O6", "space_group": "C2/c", "property": "band gap", "method": {"name": "HSE06, without phonons or spin–orbit coupling, but for the values that name the coupling", "program": "dft"}, "notes": ["HSE06's band edges were sought on its k-mesh, at points where the ground state's bands lie at or near their edges, and where its own levels pointed to a narrower gap. So a place that symmetry doesn't fix is usually taken from those bands, and is only rough.", "Coordinates of k are in the reciprocal axes of the conventional cell."], "structure": {"cell": {"a": 10.581, "b": 9.675, "c": 5.858, "beta": 106}, "sites": [["K", "4e", 0, 0.1901, 0.25], ["In", "4e", 0, 0.5894, 0.25], ["Ti", "8f", 0.2127, 0.0936, 0.8023], ["O", "8f", 0.1072, 0.4235, 0.1249], ["O", "8f", 0.1501, 0.0086, 0.0301], ["O", "8f", 0.1474, 0.2615, 0.7347]], "relaxed_in": "r²SCAN", "starting_structure": "a calculated one from the Open Quantum Materials Database"}, "values": {"band_gap_eV": 5.44, "gap_type": "indirect", "valence_top_at": "zone-boundary point k = (1, 0, 0)", "conduction_bottom_at": "near k = (0, 0.63, 0)", "least_direct_gap_eV": 5.48, "least_direct_gap_at": "near k = (0, 0.78, 0)", "band_gap_with_spin_orbit_eV": 5.44}, "ground_state": {"method": "r²SCAN", "program": "dft", "energy_above_hull_meV_per_atom": 31, "band_gap_eV": 4.25, "magnetic_order": "none"}, "notes_on_the_results": {"notes": ["At their nearest, the two edges' k-points lie 0.24 Å⁻¹ apart.", "Spin–orbit coupling doesn't change the gap in r²SCAN on this structure, and so is taken not to change HSE06's."], "on_the_method": {"known_error": "In our tests on 35 oxides of early transition metals to which it gave over 4 eV, HSE06's gap was always wider than the measured one, mostly an edge of absorption, by 1.0 eV on average."}}, "run_times": {"this_property": ["HSE06 single point with band energies (20 atoms, 24 k-points, bands at 7 k-points): 22 s on 16 vCPUs (Intel Xeon).", "r²SCAN+SOC single point with band energies (20 atoms, 36 k-points, with a search for the band edges over many further k-points): 30 s on 16 vCPUs (Intel Xeon).", "Together these used 14 vCPU-minutes.", "Of these, the runs added for a study of the band edges with spin–orbit coupling (methods run: r²SCAN+SOC) used 8.0 vCPU-minutes.", "A calculation may also rest on runs that weren't added for it."]}}